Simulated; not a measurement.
{"formula": "Ca4SnAs", "space_group": "P4/mmm", "property": "Bader charges", "method": {"name": "r²SCAN, with Bader's analysis of the density", "program": "our DFT code", "known_error": "In our tests on over 100 crystals, our DFT code's and VASP's mean charges of an element differed by 0.01 e in the median, and by about 0.3 e at most, in perchlorates, where our DFT code's match a calculation with all the electrons."}, "notes": ["A Bader charge is not an oxidation state: in a salt it's usually smaller, and in an alloy it also counts how the atoms share the space.", "Our own script averages the atoms' charges, and gives any maximum of the density on a bond between two like atoms of a non-metal or metalloid to those atoms.", "Electrons between the atoms, as in an electride, count as an atom's unless the density has a maximum there.", "The values leave out spin–orbit coupling."], "values": {"mean_charges_e": {"Ca": 1.32, "Sn": -2.85, "As": -2.43}, "mean_basin_volumes_Å3": {"Ca": 17.4, "Sn": 68.1, "As": 53.5}}, "structure": {"cell": {"a": 5.134, "c": 7.252}, "sites": [["Ca", "4i", 0, 0.5, 0.2596], ["Sn", "1a", 0, 0, 0], ["As", "1d", 0.5, 0.5, 0.5]], "relaxed_in": "r²SCAN", "starting_structure": "a calculated one from the Alexandria database"}, "ground_state": {"method": "r²SCAN", "program": "our DFT code", "energy_above_hull_meV_per_atom": 54, "magnetic_order": "none"}, "run_times": {"this_property": ["Our DFT code, r²SCAN single point with Bader charges (6 atoms, 490 k-points): 17 s on 4 vCPUs (AMD EPYC)."]}}